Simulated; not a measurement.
{"film": "amorphous Ga–Zn oxide (Ga:Zn = 1:5)", "defect": "one H in an oxygen vacancy", "series": "Single H atoms in oxygen vacancies in amorphous Ga–Zn oxide (Ga:Zn = 1:5), from site to site", "method": "Plane-wave PAW DFT in our DFT code, at the one k-point (¼, ¼, ¼) and at the film's own fixed lattice. r²SCAN found the structures, with the middle of a smooth cutoff at 330 eV in the searches and then at 540 eV. HSE06, DD-PBE0 and HISS are single points at those structures, at 510 eV. DD-PBE0 has 1/ε∞ = 0.288 of exact exchange, by the film's calculated ε∞, and HISS is a double range-separated hybrid. An even number of electrons was relaxed without spin, and then tested for a lower magnetic state in r²SCAN, but in the hybrids only at saddles with a narrow gap. \"HSE06, relaxed\" is no single point, but has each structure converged again in HSE06. At each charge DFT relaxed starting structures about the site, and for a full shell that stayed there a learned potential proposed more. The lowest form at the site was taken, which needn't be the lowest in the cell. Where hops were searched, it then settled, step by step, into any lower minimum that it reaches with its electrons kept, either over less than 0.2 eV or, if that minimum is no hop away, by a way no higher than its lowest hop. Values are for the settled form unless they say otherwise. Only forms with the H on metal were searched, and a hydroxyl beside trapped electrons may lie lower. Further electrons count as the defect's if a metal within 4.2 Å of the H has a good share of them, so their trap may be a new bond beside it. Some starts at −1 moved metals or an O by 1 to 3 Å to make room for one, and how fast such a form arises is unknown. The learned potential followed up only the first round of those starts, and only where that gave a new or lower form. A formation energy has the Fermi level at the conduction edge, counts O from ½O₂ and H from ½H₂ at rest, and has Kumagai and Oba's correction for a charge's images. A level (q/q′) is the Fermi level at which those charges tie. Levels are counted from the same method's conduction edge in the perfect cell, with its atoms at rest, so a negative one is in the gap and a positive one in the band. That edge is at Γ, from a 2×2×2 mesh. Electrons that spread over more than a quarter of the atoms are the band's, and give no value. Atoms' shares and charges, lengths and harmonic wavenumbers are r²SCAN's. A free energy adds the ideal gas and three modes for each atom that comes or goes, and no other change in the film's vibrations or edges. To see whether the glass itself had relaxed, each full shell's form was undone, with any missing O put back in the best of up to 25 holes. A form one hop away wasn't, and may include such a gain. It's the end of one of the lowest few hops, and others may end lower. In, Ga and Zn count as bonded to O within 2.65, 2.35 and 2.5 Å, and to H within 2.45, 2.2 and 2.25. A bond to O is broken or made if it passes that by 0.15 Å on both sides. Coordinates are in Å from the O, the vacant site, the H or the middle of two H.", "film's_making": "The film is modelled by 7 cubic, periodic and stoichiometric cells of 150 atoms, with no surface and no hydrogen of their own. A learned potential cooled each from a melt, at 30 K/ps from 1,900 to 700 K, at no pressure. Most compositions were cooled more slowly, but those like this one then tend to crystallise. 1 more of this film's cells was dropped for beginning to crystallise. r²SCAN relaxed the cells to zero pressure, though a cube keeps a shear stress of about 1 GPa, and aged them: it put a vacancy (neutral, and +2) or a proton at each O, or a hydride beside each metal atom, relaxed, undid that and relaxed again, and kept any form that was over 0.04 eV lower with no O–O or metal–metal bond. A wider search can still find lower ones. A sputtered or ALD film isn't made so, and its structure may differ.", "known_errors": "At 34 sites r²SCAN's search was repeated with twice the effort and another seed. Of their 60 forms, 49 kept their energy within 0.05 eV. Seven came out lower, by up to 0.4 eV (about 30% of r²SCAN's gap), and four higher, by up to 0.75. Forms in five compositions were relaxed again in cells eight times as large, in r²SCAN at the lower cutoff and with no new search. Some bare vacancies then gave their electrons to the band, and fell by 0.4 to 1.5 eV (30% of r²SCAN's gap or more), so the small cell can hold forms that a film wouldn't. They were all three neutral ones whose filled level lay within 0.3 eV of the conduction edge, three of 13 from there to 0.7, and seven of nine at +1 within 0.6, but none of 13 deeper forms. With electrons kept at the defect, 39 levels moved by 0.05 eV (root mean square; 4% of that gap), and 81 formation energies by 0.06, but 20 others, in which more than five atoms move over 0.5 Å, by 0.18 (15%). At the same structures, 16 r²SCAN levels differed in VASP by 0.04 eV, and 40 formation energies by 0.07 (root mean squares; 3 and 5% of the gap). From each method's conduction edge, 29 levels lay on average 0.57 eV higher in r²SCAN than in the RPA with G₀W₀'s edge, and 0.40 higher in HSE06 (19 and 14% of G₀W₀'s gap). DD-PBE0's and HISS's differed from the RPA's by 2 and 5% of it (root mean squares), though their gaps are 17% wider. Those tests were made before starts that rearrange the film were added at −1. With about twice the starts, that form's energy then stayed within 0.05 eV at 11 of 16 sites, fell at two, by up to 0.7 eV (about half of r²SCAN's gap), and rose at three, by up to 0.5. In cells eight times as large, 20 forms with two electrons trapped beside one H were relaxed again too. Five of the nine whose filled level lay over r²SCAN's conduction edge or within 0.3 eV of it gave them to the band, but none of 11 deeper ones. With their electrons kept, their levels moved by 0.05 eV (root mean square; 3% of r²SCAN's gap). ", "lab_check": "We found no measured thermodynamic level or formation energy of this defect in an amorphous film, so those and their trends with composition are unchecked. In crystalline ZnO, r²SCAN makes H on an O site a shallow donor, as is observed. Five of hydrogen's harmonic wavenumbers in crystalline ZnO and In₂O₃ were 5.3% from measured ones in r²SCAN (root mean square, with the stretches' anharmonicity taken out), which just misses our bar of 5%. This defect's two were 8% low and 5% high. HSE06's gap of amorphous InGaZnO₄ is 21% under measured ones, and DD-PBE0's and HISS's are 8 to 9% over.", "cell": {"atoms": "Ga12 Zn60 O78", "side_Å": 12.34, "film's_density_g/cm³": 5.27}, "site": "cell 5, site 116 (GaZn3), an O that was chosen at random, apart from its cell's others", "that_O_in_the_perfect_film": {"its_metals_(and_how_many_O_each_has)": "Ga at 1.87 Å (4 O), Zn at 2.02 Å (4 O), Zn at 2.03 Å (4 O), Zn at 2.12 Å (5 O)", "Bader_charge_e": -1.31, "electron's_potential_energy_over_the_mean_at_O_eV": -0.05, "atoms_within_3.5_Å_xyz": "O 0.00 0.00 0.00; Ga -0.65 -1.74 0.20; Zn -0.48 1.82 -0.73; Zn 1.78 -0.90 -0.35; Zn 0.13 1.02 1.85; O 0.97 -2.60 0.34; O 0.11 2.76 0.86; O -1.85 0.96 2.16; O -1.51 -2.25 -1.40; O 1.71 -1.25 -2.24; O 1.45 -0.18 2.73; O -0.16 1.82 -2.61; O -1.89 -2.19 1.46; O 3.35 -0.45 0.62; Zn -0.20 -1.96 -2.85; O -2.37 2.48 -0.64"}, "cell's_gap_eV": {"r²SCAN": 1.3, "HSE06": 2.52, "DD-PBE0": 3.59, "HISS": 3.4, "HSE06, relaxed": 2.54}, "calculated_static_permittivity_in_the_correction": 11.1, "charges": [{"charge": "+1", "starting_structures": "27", "hydrogen_is": "H on metal", "hydrogen": [{"nearest_O_Å": 2.649, "its_metals": "Zn at 1.68 Å (3 O), Zn at 1.90 Å (3 O), Zn at 2.09 Å (4 O)", "Bader_charge_e": -0.47}], "from_the_chosen_site_Å": 0.43, "film's_change": {"furthest_move": "Ga by 1.20 Å", "move_over_0.5_Å": "1 Ga, 3 Zn and 4 O", "bonds_broken": "5 Zn–O", "bonds_made": "1 Ga–O and 2 Zn–O"}, "atoms_within_3.5_Å_xyz": "H 0.00 0.00 0.00; Zn 1.20 -1.16 -0.20; Zn -0.65 1.66 -0.65; Zn -0.06 0.78 1.94; O 0.07 2.49 0.90; O 1.41 -1.48 -2.13; O -0.40 1.52 -2.52; O -2.02 0.66 2.14; O 1.19 -0.54 2.72; O 0.71 -3.01 0.32; O 2.99 -0.69 0.57; Zn 0.84 0.16 -3.22; O -2.56 2.18 -0.55; Ga -1.09 -3.26 0.10; O -1.80 -2.60 -1.48", "H's_wavenumbers_cm⁻¹": [1400, 709, 632], "formation_energy_eV": {"r²SCAN": 3.06, "HSE06": 3.22, "DD-PBE0": 3.71, "HISS": 3.8, "HSE06, relaxed": 3.23}, "of_which_the_images'_correction_in_r²SCAN_eV": 0.12, "a_lower_form_one_hop_away": {"hop": "from H on metal to a hydroxyl", "barrier_in_r²SCAN_eV": 1.8, "formation_energy_eV": {"r²SCAN": 3.0, "HSE06": 3.2, "DD-PBE0": 3.76, "HISS": 4.06, "HSE06, relaxed": 3.2}}, "to_add_for_a_free_energy_eV": {"note": "Those two gases can't be in equilibrium together. In H₂, water sets a far lower potential for O, which wasn't calculated."}}, {"charge": "0", "starting_structures": "12, of which 2 gave electrons to the conduction band and 1 trapped their charge elsewhere in the film", "hydrogen_is": "H on metal", "hydrogen": [{"nearest_O_Å": 2.593, "its_metals": "Ga at 1.60 Å (3 O), Zn at 2.14 Å (4 O), Zn at 2.25 Å (3 O)", "Bader_charge_e": -0.44}], "trapped_electrons": {"of_the_highest_filled_level": "Ga with 3 O has 23% (and gains 0.46 e), Zn with 3 O has 17% (and gains 0.22 e)", "closest_of_those_metals": "Ga–Zn at 2.52 Å, against 3.07 in the perfect film"}, "from_the_chosen_site_Å": 0.63, "film's_change": {"furthest_move": "O by 1.08 Å", "move_over_0.5_Å": "2 O and 1 Zn", "bonds_broken": "1 Ga–O and 1 Zn–O"}, "trapped_electrons'_Kohn–Sham_level_eV": {"r²SCAN": -0.29, "HSE06": -1.06, "DD-PBE0": -2.06, "HISS": -1.74, "HSE06, relaxed": -1.03}, "formation_energy_eV": {"r²SCAN": 4.61, "HSE06": 4.58, "DD-PBE0": 4.62, "HISS": 4.78, "HSE06, relaxed": 4.57}}, {"charge": "−1", "starting_structures": "107, of which 36 gave electrons to the conduction band, 2 went to another place or bonding and 4 trapped their charge elsewhere in the film", "hydrogen_is": "H on metal", "hydrogen": [{"nearest_O_Å": 2.7, "its_metals": "Ga at 1.62 Å (3 O), Zn at 1.86 Å (3 O)", "Bader_charge_e": -0.45}], "trapped_electrons": {"of_the_highest_filled_level": "Ga with 3 O has 22% (and gains 0.71 e), Zn with 3 O has 20% (and gains 0.44 e)", "closest_of_those_metals": "Ga–Zn at 2.35 Å, against 3.07 in the perfect film"}, "from_the_chosen_site_Å": 0.82, "film's_change": {"furthest_move": "O by 1.82 Å", "move_over_0.5_Å": "5 O and 5 Zn", "bonds_broken": "1 Ga–O and 5 Zn–O", "bonds_made": "6 Zn–O"}, "atoms_within_3.5_Å_xyz": "H 0.00 0.00 0.00; Ga 0.07 -1.58 0.36; Zn 0.15 1.79 -0.48; O -0.71 -2.30 -1.23; Zn 0.90 1.01 2.39; O 1.41 2.19 0.91; O -1.03 0.97 2.44; O 1.71 -2.21 0.66; O -1.06 -2.18 1.69; O -1.64 2.53 -0.28; O 2.76 0.38 -1.34; O 0.34 2.00 -2.35; Zn -2.18 -0.61 2.17; O -3.13 -0.39 0.40; Zn -2.92 1.12 -0.78; Zn -2.61 -1.55 -1.08; Zn 0.45 -1.95 -2.77; O -2.50 -0.09 -2.35; Zn 3.09 -1.46 -0.56", "H's_wavenumbers_cm⁻¹": [1721, 648, 618], "trapped_electrons'_Kohn–Sham_level_eV": {"r²SCAN": -0.46, "HSE06": -1.2, "DD-PBE0": -2.16, "HISS": -1.78, "HSE06, relaxed": -1.18}, "formation_energy_eV": {"r²SCAN": 4.5, "HSE06": 4.21, "DD-PBE0": 3.81, "HISS": 4.12, "HSE06, relaxed": 4.2}, "of_which_the_images'_correction_in_r²SCAN_eV": 0.05, "to_add_for_a_free_energy_eV": {"note": "Those two gases can't be in equilibrium together. In H₂, water sets a far lower potential for O, which wasn't calculated."}}], "level_(+1/−1)_from_the_conduction_edge_eV": {"r²SCAN": 0.72, "HSE06": 0.5, "DD-PBE0": 0.05, "HISS": 0.16, "HSE06, relaxed": 0.49}, "that_level_with_the_lower_forms_one_hop_away_eV": {"r²SCAN": 0.75, "HSE06": 0.51, "DD-PBE0": 0.03, "HISS": 0.03, "HSE06, relaxed": 0.5}, "stable_charge_at_the_conduction_edge,_before_any_hop": {"r²SCAN": "+1", "HSE06": "+1", "DD-PBE0": "+1", "HISS": "+1", "HSE06, relaxed": "+1"}, "those_methods_agree_on_it": true, "formation_energy_of_this_site's_vacancy_with_no_H,_before_any_settling_elsewhere,_by_charge_eV": {"+2": {"r²SCAN": 3.67, "HSE06": 4.07, "DD-PBE0": 5.02, "HISS": 5.03, "HSE06, relaxed": 4.09}, "0": {"r²SCAN": 4.04, "HSE06": 3.98, "DD-PBE0": 4.09, "HISS": 4.48, "HSE06, relaxed": 3.97}}, "energy_of_filling_it_from_H₂,_for_each_H,_with_electrons_at_the_conduction_edge_eV": {"from charge 0 to +1": {"r²SCAN": -0.98, "HSE06": -0.76, "DD-PBE0": -0.38, "HISS": -0.68, "HSE06, relaxed": -0.75}, "from charge +2 to +1": {"r²SCAN": -0.61, "HSE06": -0.85, "DD-PBE0": -1.31, "HISS": -1.23, "HSE06, relaxed": -0.86}}, "notes": ["At charge 0, in r²SCAN, the highest filled level lies over the conduction edge or within 0.6 eV of it, so in a larger cell the band may take its electrons.", "At charge −1, the film doesn't go back once the defect is undone, but in r²SCAN stays 0.33 eV over where it began."], "note_on_the_runs": "A run of rough relaxations has up to four, with the time of all and the steps of the longest.", "run_times": ["rough r²SCAN relaxations of a search, in our DFT code, 71 runs (150 atoms): 62 to 2,786 s each on 4 vCPUs (AMD EPYC, AMD EPYC 9755, Intel Xeon).", "relaxations with a learned potential, and not DFT, 2 runs (150 atoms): 5 s each on one shared H100.", "r²SCAN relaxation and single point, in our DFT code, 6 runs (150 atoms): 116 to 758 s each on 8 vCPUs (AMD EPYC, Intel Xeon).", "single points in HSE06, DD-PBE0, HISS, with the search for lower states, in our DFT code, 4 runs (150 atoms): 37 to 135 s each on one H100.", "HSE06 relaxation and single point, in our DFT code, 4 runs (150 atoms): 21 to 56 s each on one H100.", "r²SCAN force constants by finite differences, in our DFT code, 3 runs (150 atoms): 157 to 223 s each on 8 vCPUs (AMD EPYC, Intel Xeon).", "the molecule O₂ in each method, in our DFT code (2 atoms): 270 s on 8 vCPUs (AMD EPYC).", "the molecule H₂ in each method, in our DFT code (2 atoms): 46 s on one H200.", "single points in HSE06, DD-PBE0, HISS, with the search for lower states, in our DFT code (150 atoms): 496 s on 16 vCPUs (AMD EPYC).", "HSE06 relaxation and single point, in our DFT code (150 atoms): 290 s on 16 vCPUs (AMD EPYC).", "single points in r²SCAN, HSE06, DD-PBE0, HISS, with the search for lower states, in our DFT code (150 atoms): 4,962 s on 16 vCPUs (Intel Xeon).", "single points in HSE06, with the search for lower states, in our DFT code (150 atoms): 33 s on one H100."]}